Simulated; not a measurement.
{"formula": "La2ScCrSe6", "space_group": "P2_1/c", "property": "infrared spectrum", "method": {"name": "r²SCAN, from the harmonic vibrations at Γ and the Born charges, with those charges from Berry phases, and with the electronic permittivity in PBEsol+U (U = 2.8 eV on Cr)", "program": "dft", "known_error": "In our tests of r²SCAN on 200 measured infrared and Raman lines of 41 crystals, half of the frequencies were within 1.6% and nine in ten within 7%, soft ones worst, but no intensity was compared with a measurement; none of those tests was on a magnet."}, "notes": ["By symmetry, the optical modes are 12Ag + 12Bg, seen in Raman spectra alone; and 17Au + 16Bu, seen in infrared spectra alone.", "Only a few kinds of bond are examined in naming a mode's motion, so it may also stretch others.", "The lines are at their harmonic, transverse frequencies. Stability away from Γ wasn't calculated. Intensities are areas, averaged over directions and for a mole of the formula as it's written. A relative one has the largest as 100, and is null where symmetry forbids the line. Brackets give the direction of the field that is absorbed. Only the main shares of the kinetic energy are given.", "The remaining notes are on the crystal's structure and ground state.", "r²SCAN can choose the wrong magnetic order, or give one to a crystal that really has none."], "caution": "Some of these results are doubtful; see the notes after them.", "structure": {"cell": {"a": 6.739, "b": 7.424, "c": 11.892, "beta": 123.77}, "sites": [["La", "4e", 0.2909, 0.101, 0.752], ["Sc", "2a", 0, 0, 0], ["Cr", "2d", 0.5, 0, 0.5], ["Se", "4e", 0.1439, 0.0222, 0.2574], ["Se", "4e", 0.2372, 0.6822, 0.0527], ["Se", "4e", 0.3813, 0.1946, 0.0535]], "relaxed_in": "r²SCAN", "starting_structure": "a calculated one from the Alexandria database"}, "values": {"infrared_active_lines": 33, "strongest_line_cm-1": null}, "ground_state": {"method": "r²SCAN", "program": "dft", "energy_above_hull_meV_per_atom": 21, "magnetic_order": "ferromagnetic"}, "notes_on_the_results": {"notes": ["Those differ slightly, which adds to the error of any difference between the runs, and can by itself fail a check.", "HSE06 gave no electronic permittivity. The response to a field didn't converge with the k-points of our usual mesh, and no finer one was run. So PBEsol stood in for HSE06, with a U of 2.8 eV on Cr. In our tests PBEsol+U's value was 8 to 34% above HSE06's in seven magnets, and 81% in one with a narrow gap, so it doesn't compare well with another crystal's in HSE06. In PBEsol+U the least direct gap is only 0.28 eV, under our limit of 0.3 eV, below which the response to a field may not be converged. So the spectrum's numbers are only as calculated, and none but the number of lines counts as a value.", "The second strongest line, at 238 cm⁻¹, is 90% as strong as the strongest, so a small error could make them change places.", "The Born charges, as means over directions and each element's atoms, are 4.25 for La, 4.77 for Sc, 3.02 for Cr and −2.72 for Se. A line's dipole needn't follow from the mean Born charges, since their principal values run from −3.88 to −1.67 for Se.", "The highest longitudinal wave lies at 271 cm⁻¹.", "The remaining notes are on the crystal's structure and ground state.", "Without a U, the gap in r²SCAN of a compound with moments on an open d shell can be several times too narrow."]}, "run_times": {"this_property": ["r²SCAN finite-difference Γ-point phonons with their ground state (20 atoms, 90 k-points, spin-polarised): 42 min on 16 vCPUs (Intel Xeon).", "r²SCAN single point with Berry-phase polarisation, 31 runs (20 atoms, 120 k-points, spin-polarised): 92 s to 3.9 min each on 16 vCPUs (Intel Xeon), summing to 91 min.", "HSE06 single point (20 atoms, 24 k-points, spin-polarised): 2.3 min on 16 vCPUs (Intel Xeon).", "HSE06 DFPT permittivity and Born charges with their ground state (20 atoms, 24 k-points, spin-polarised): 48 min on 32 vCPUs (AMD EPYC).", "PBEsol+U single point, 12 runs (20 atoms, spin-polarised): from 20 s (12 k-points, light settings) to 71 s (24 k-points) on 4 vCPUs (Intel Xeon), summing to 8.5 min.", "PBEsol+U single point (20 atoms, 90 k-points, spin-polarised): 29 s on 16 vCPUs (Intel Xeon).", "PBEsol+U search for the lowest filling of the orbitals, 2 runs (20 atoms, 6 k-points, spin-polarised, light settings): 28 to 33 s each on 4 vCPUs (Intel Xeon).", "PBEsol+U single point with band energies, 2 runs (20 atoms, 90 k-points, spin-polarised): 68 s (bands at 5 k-points) and 2.2 min (bands at 98 k-points) on 16 vCPUs (Intel Xeon).", "PBEsol+U DFPT permittivity and Born charges with their ground state (20 atoms, 90 k-points, spin-polarised): 54 min on 32 vCPUs (Intel Xeon).", "PBEsol+U DFPT permittivity and Born charges with their ground state (20 atoms, 288 k-points, further k-points of its own for the field's response, spin-polarised): 31 min on 16 vCPUs (Intel Xeon).", "Together these used 100 vCPU-hours."]}}